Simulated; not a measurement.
{"formula": "LiZnP3O9", "space_group": "P2_12_12_1", "property": "band gap under pressure", "method": {"name": "r²SCAN, from cells of slightly less and more volume with the shape and atoms relaxed, at 0 K", "program": "dft", "known_error": "In our tests of r²SCAN on nine mostly stiff crystals without moments, the gap's dE/d ln V was on average 1.0 eV from the measured one and its dE/dP 7 meV per GPa, though a soft crystal's error per GPa can be many times that."}, "notes": ["The remaining notes are on the crystal's structure and ground state.", "The gap in r²SCAN is typically 20 to 30% too narrow, by our tests."], "values": {"gap_slope_with_pressure_meV_per_GPa": 50.2, "gap_slope_with_log_volume_eV": -4.31, "least_direct_gap_slope_with_log_volume_eV": -4.38, "hydrostatic_bulk_modulus_GPa": 85.9}, "structure": {"cell": {"a": 8.345, "b": 8.529, "c": 8.642}, "sites": [["Li", "4a", 0.1521, 0.1346, 0.1162], ["Zn", "4a", 0.1291, 0.8567, 0.342], ["P", "4a", 0.0292, 0.3204, 0.8172], ["P", "4a", 0.1849, 0.4789, 0.3113], ["P", "4a", 0.2025, 0.809, 0.9411], ["O", "4a", 0.0403, 0.7724, 0.8475], ["O", "4a", 0.0885, 0.6143, 0.3677], ["O", "4a", 0.1047, 0.8746, 0.5822], ["O", "4a", 0.1182, 0.383, 0.1811], ["O", "4a", 0.1324, 0.1914, 0.8784], ["O", "4a", 0.14, 0.4641, 0.7642], ["O", "4a", 0.1585, 0.8631, 0.0988], ["O", "4a", 0.1886, 0.0923, 0.3446], ["O", "4a", 0.2246, 0.3645, 0.4537]], "relaxed_in": "r²SCAN", "starting_structure": "a measured one from the Crystallography Open Database"}, "ground_state": {"method": "r²SCAN", "program": "dft", "energy_above_hull_meV_per_atom": 0, "band_gap_eV": 6.02, "magnetic_order": "none"}, "notes_on_the_results": {"notes": ["With 2% less and more volume (steps of 0.02 in ln V), and the shape and atoms relaxed, the pressure changes by +1.82 and −1.61 GPa, which is a bulk modulus of 85.9 GPa. Each 1% of volume changes a by 0.24%, b by 0.34% and c by 0.42%.", "The r²SCAN gap changes by +85 meV when squeezed and by −88 meV when stretched, so dE/d ln V is −4.31 eV and dE/dP is 50.2 meV per GPa.", "The least direct gap changes by +87 meV when squeezed and by −89 meV when stretched, so its dE/d ln V is −4.38 eV and its dE/dP is 51.0 meV per GPa."]}, "run_times": {"this_property": ["r²SCAN relaxation in a fixed cell, 6 runs (56 atoms, 72 k-points): from 45 s (4 steps) to 2.4 min (8 steps) on 16 vCPUs, summing to 8.8 min.", "r²SCAN single point with band energies, 3 runs (56 atoms, 3×3×3 k-mesh): from 25 s (bands at 41 k-points) to 26 s (bands at 40 k-points) on 16 vCPUs (AMD EPYC), summing to 76 s.", "Together these used 2.7 vCPU-hours."]}}